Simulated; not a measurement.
{"formula": "Bi2O3", "space_group": "P6_3mc", "property": "refractive index and optical absorption", "method": {"name": "r²SCAN by independent particles, moved to HSE06's gap, without excitons, local fields, phonons or spin–orbit coupling", "program": "dft", "known_error": "In our tests on 54 crystals with direct gaps over 1.2 eV, it missed the refractive index measured below the gap by 3% on average, while Abbe numbers were about a quarter too high, and absorption near the edge was often only half the measured."}, "notes": ["If p, d or f levels of Bi form a band edge, spin–orbit coupling mixes them, which can shrink the spread between polarisations.", "The onsets share the error of HSE06's gap. In our tests on 56 compounds of Tl, Pb or Bi, HSE06 without spin–orbit coupling missed the measured gap by 0.5 eV on average, and was usually too wide.", "The remaining notes are on the crystal's structure and ground state.", "A real form can lie above another if it is made at high pressure or temperature. DFT can also misrank two forms, as r²SCAN puts rutile above anatase, and hcp Co above bcc.", "The gap in r²SCAN is typically 20 to 30% too narrow, by our tests.", "With spin–orbit coupling a gap in r²SCAN is usually too narrow, so it needn't be nearer the real one than the gap without."], "caution": "Some of these results are doubtful; see the notes after them.", "values": {"refractive_index_at_long_wavelengths": 2.59, "electronic_permittivity": 6.73, "refractive_index_at_589_nm": 2.77, "birefringence_at_long_wavelengths": 0.015, "birefringence_at_589_nm": 0.003, "abbe_number": null, "onset_of_direct_absorption_at_1_per_μm_eV": 2.72, "onset_above_band_gap_eV": 0.27, "onset_of_direct_absorption_at_10_per_μm_eV": 3.58, "direct_absorption_at_589_nm_per_μm": 0, "efficiency_of_an_ideal_solar_cell_0.5_μm_thick_by_direct_absorption_percent": 7.2}, "measured": ["Measured on Bi2O3 (P21/c): refractive index 2.45 (at 589 nm).", "Measured on Bi2O3 (α (bismite), P21/c): refractive index 2.42 (at 589 nm)."], "structure": {"cell": {"a": 7.693, "c": 5.951}, "sites": [["Bi", "2b", "1/3", "2/3", 0], ["Bi", "6c", 0.1747, 0.8253, 0.5039], ["O", "6c", 0.1266, 0.8734, 0.1126], ["O", "6c", 0.4608, 0.5392, 0.7832]], "relaxed_in": "r²SCAN", "starting_structure": "a calculated one from the Materials Project"}, "ground_state": {"method": "r²SCAN", "program": "dft", "energy_above_hull_meV_per_atom": 52, "magnetic_order": "none"}, "notes_on_the_results": {"notes": ["Every transition is moved up by 0.50 eV, which makes the least direct gap 2.70 eV, as in HSE06. The band gap in HSE06 is 2.45 eV, and without phonons nothing is absorbed between the two.", "The transition across r²SCAN's least direct gap, at Γ, is allowed: its Kane energy 2|p|²/m is 1.2 eV, as a mean over polarisations (0.00 across c and 3.7 along c).", "Some polarisation reaches 1 per μm at 2.70 eV, and at 2.84 eV all of them do, a spread of 0.14 eV. By axis, it is first reached at 2.84 eV across c and 2.70 eV along c.", "Up to 10 eV, the mean ε₂, smoothed, has peaks of 9.8 at 5.7 eV and 8.7 at 7.1 eV.", "The mean index rises by 0.1699 from 656 to 486 nm, for an Abbe number of 10.4, which doesn't count, since the crystal absorbs at or near those wavelengths.", "Sunlight (AM1.5G) offers 6.8 mA/cm² above the band gap of 2.45 eV, of which a film 500 nm thick on a mirror, with no reflection at its front, absorbs 3.7. With only the radiative loss of a perfect absorber with that gap, a film's efficiency would be 7.2%.", "Spin–orbit coupling, which is left out, narrows the least direct gap by 0.17 eV, and may move the onsets by as much.", "The remaining notes are on the crystal's structure and ground state.", "The crystal lies 52 meV per atom above another structure of this formula, a measured one (COD 1526458) in space group P2_1/c."]}, "run_times": {"this_property": ["HSE06 single point with band energies (20 atoms, 36 k-points, bands at 1 k-point): 42 s on 16 vCPUs (AMD EPYC).", "r²SCAN single point with independent-particle optics, 2 runs (20 atoms, 80 k-points): 22 s (1 k-point for the optics, 30 empty bands) and 12 min (64 empty bands) on 4 vCPUs (Intel Xeon).", "Together these used 63 vCPU-minutes."]}}